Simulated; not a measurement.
{"formula": "La2Pd3Ag6", "space_group": "P-62m", "property": "optical response and colour of a metal", "method": {"name": "r²SCAN", "program": "dft", "known_error": "In our tests on 21 metals, its reflectance near 633 nm missed the measured one by 4 percentage points in the median, but by 19 to 28 in copper, TiN and AuAl₂, and in an earlier test by 38 in VN."}, "notes": ["The spectrum is that of independent particles, without local fields or spin–orbit coupling. The free electrons' damping isn't calculated, but taken as 0.1 eV. The transitions between bands are smeared by 0.1 eV, and their lifetimes, which would smooth peaks and dips, are left out.", "A reflectance is a flat surface's at normal incidence, and the colour is that of its mirror reflection in daylight. They and ε are means over polarisations. The film is free-standing and has that mean ε, and the sunlight is AM1.5G. The sphere is far smaller than the wavelength, and a value for a range is a mean over photon energy.", "r²SCAN puts the filled d bands of Ag too high, so any transitions from them begin too low, in a true metal by some tenths of an eV. r²SCAN misplaces the f levels of La, so the transitions from or to them are unreliable.", "The lowest plasmon is taken as the first energy at which ε₁ rises through zero with an ε₂ under 2, or under 5 if that zero is sharp. The strongest peak of energy loss can lie far higher. Over 8 eV ε₁ often grazes zero, so the plasmon can be many eV wide, and another zero could have counted. Its energy hasn't been tested against measurement."], "values": {"unscreened_plasma_energy_of_free_electrons_eV": 3.57, "least_unscreened_plasma_energy_over_polarisations_eV": 3.34, "polarisation_of_plasmon_and_onset": "along c", "lowest_plasmon_eV": 8.8, "interband_onset_eV": null, "reflectance_percent": {"450 nm": 48, "550 nm": 46, "633 nm": 55, "650 nm": 55}, "permittivity_at_633_nm": {"ε1": -4.2, "ε2": 13}, "interband_ε2": {"0.5 eV": 90, "0.75 eV": 55, "1 eV": 31, "1.25 eV": 23, "1.5 eV": 20, "2 eV": 12, "3 eV": 11, "5 eV": 5.5}, "plasmonic_quality_−ε1/ε2_at_633_nm": 0.32, "colour_CIELAB": {"L*": 75, "a*": 5, "b*": 1, "C*": 5}, "sunlight_absorbed_by_an_opaque_piece_percent": 41, "daylight_through_a_10_nm_film_percent": 36, "width_of_hyperbolic_range_eV": 0.0, "absorption_of_a_small_sphere_in_water_um2_per_um3": {"400 to 700 nm": 21, "700 to 1350 nm": 6.4}, "mean_interband_ε2_from_800_to_2500_nm": 39}, "structure": {"cell": {"a": 7.942, "c": 4.234}, "sites": [["La", "2c", "1/3", "2/3", 0], ["Pd", "3g", 0.4143, 0, 0.5], ["Ag", "3f", 0.2022, 0, 0], ["Ag", "3g", 0.7489, 0, 0.5]], "relaxed_in": "r²SCAN", "starting_structure": "a calculated one from the Alexandria database"}, "ground_state": {"method": "r²SCAN", "program": "dft", "energy_above_hull_meV_per_atom": 82, "magnetic_order": "none"}, "notes_on_the_results": {"notes": ["The free electrons' plasma energy is 3.57 eV (3.3 across c and 4.0 along c). The plasmon is given for light polarised along c, where the crystal conducts best. That polarisation's ε₁ first rises through zero at 2.13 eV, but with an ε₂ of 12 that is too damped to count as a plasmon. The lowest zero that is sharp, or has little loss, is the plasmon at 8.80 eV.", "For light polarised along c, the ε₂ of the transitions between bands is already over 1 at 0.3 eV, the lowest energy that is looked at, so no onset is given. A clear window, in which it stays under 1 just above the plasmon, is looked for only where the plasmon lies under 5 eV.", "At 633 nm, by axis, ε is −6.1 + 13i across c and −0.33 + 13i along c. Depending on the polarisation, it reflects 58% across c and 48% along c, a contrast of 10 points.", "The absorption of a small sphere of it in water has no strong, clear peak between 0.5 and 5 eV, but rises to 94 μm² per μm³ by 5 eV. The sphere's plasmon needs ε₁ near −3.5 and a small ε₂.", "From 2.13 eV to 2.63 eV, ε₁ is negative for one polarisation and positive for another, and that is the widest of several such stretches. But to count as hyperbolic it has to be larger in size than ε₂ in both, and no such range is 0.05 eV wide. Within that stretch it comes nearest at 2.29 eV, where ε is −2.2 + 11i across c and 2.3 + 11i along c."]}, "run_times": {"this_property": ["r²SCAN single point with independent-particle optics (11 atoms, 360 k-points, 202 bands, k·p interpolation between the k-points): 5.3 min on 4 vCPUs (Intel Xeon)."]}}